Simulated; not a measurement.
{"formula": "Sr3Co2Ge7", "space_group": "Cmmm", "property": "electric field gradients and quadrupole couplings", "method": {"name": "r²SCAN", "program": "dft", "known_error": "In our tests on 74 crystals, none a known magnet or with a U, 83 quadrupole couplings lay typically 10% from the measured ones, but small ones can be far off, and in four salts with nearly degenerate d orbitals Fe's Mössbauer splittings were mostly 1.6 to 3 times too large."}, "notes": ["The gradients are for atoms at rest. Vzz is the tensor's principal value of largest size. A coupling is the size of eQVzz/h, for the isotope's tabulated quadrupole moment Q (Stone, IAEA, INDC(NDS)-0833, 2021). A site's number counts its element's sites in the structure's order.", "The gradients are those of the magnetic state, whose order, uneven filling of the orbitals or slight distortion can give a site a gradient or an asymmetry that the structure's symmetry forbids. Where it makes a site's atoms differ, the largest is given. An NQR line leaves out the hyperfine field of that order, which would split it.", "The remaining notes are on the crystal's structure and ground state.", "r²SCAN puts the magnetic metals Cr, Fe and Co too low in energy beside many of their compounds, so one that has been made can seem unstable, most of all where that element is among its competing phases."], "caution": "Some of these results are doubtful; see the notes after them.", "values": {"sites": {"Sr1": {"Vzz_1e21_V_per_m2": 1.54, "asymmetry": 0.91, "isotope": "87Sr", "quadrupole_coupling_size_MHz": 11.3, "highest_NQR_line_MHz": 1.75}, "Sr2": {"Vzz_1e21_V_per_m2": 1.79, "asymmetry": 0.25, "isotope": "87Sr", "quadrupole_coupling_size_MHz": 13.2, "highest_NQR_line_MHz": 2.19}, "Co": {"Vzz_1e21_V_per_m2": 3.31, "asymmetry": 0.07, "Vzz_axis": "along c", "isotope": "59Co", "quadrupole_coupling_size_MHz": 33.6, "highest_NQR_line_MHz": 7.2}, "Ge1": {"Vzz_1e21_V_per_m2": 8.16, "asymmetry": 0.33, "isotope": "73Ge", "quadrupole_coupling_size_MHz": 38.7, "highest_NQR_line_MHz": 6.38}, "Ge2": {"Vzz_1e21_V_per_m2": 9.77, "asymmetry": 0.11, "isotope": "73Ge", "quadrupole_coupling_size_MHz": 46.3, "highest_NQR_line_MHz": 7.71}, "Ge3": {"Vzz_1e21_V_per_m2": 18.3, "asymmetry": 0.43, "isotope": "73Ge", "quadrupole_coupling_size_MHz": 86.6, "highest_NQR_line_MHz": 14.2}, "Ge4": {"Vzz_1e21_V_per_m2": 16.3, "asymmetry": 0.07, "isotope": "73Ge", "quadrupole_coupling_size_MHz": 77.3, "highest_NQR_line_MHz": 12.9}}}, "structure": {"cell": {"a": 4.285, "b": 25.787, "c": 4.432}, "sites": [["Sr", "2a", 0, 0, 0], ["Sr", "4j", 0, 0.3162, 0.5], ["Co", "4i", 0, 0.1277, 0], ["Ge", "2c", 0.5, 0, 0.5], ["Ge", "4i", 0, 0.219, 0], ["Ge", "4i", 0, 0.4089, 0], ["Ge", "4j", 0, 0.0882, 0.5]], "relaxed_in": "r²SCAN", "starting_structure": "a calculated one from the Alexandria database"}, "ground_state": {"method": "r²SCAN", "program": "dft", "energy_above_hull_meV_per_atom": 136, "magnetic_order": "antiferromagnetic"}, "notes_on_the_results": {"notes": ["By Löwdin's projections, Co's d orbitals hold 7.94 electrons, and dxy + dx²−y² − (dxz + dyz)/2 − dz² is +0.11, with z along the axis of Vzz. These counts move charge from anions to cations, so they compare only between sites with like neighbours, and to about 0.03 electron. A positive imbalance makes Vzz more positive, but uneven p orbitals, which aren't counted, often outweigh it.", "At Sr1, Sr2, Ge1, Ge2, Ge3 and Ge4, a coarser mesh of k-points may change the gradient by up to a quarter, or by 0.04 × 10²¹ V/m² where it is small.", "Where the asymmetry is near 1, Vzz's sign and axis say little.", "The remaining notes are on the crystal's structure and ground state.", "DFT often gives a metal weak moments that the real one lacks, so this one's may not be real."]}, "run_times": {"this_property": ["r²SCAN single point with electric field gradients, 2 runs (24 atoms, spin-polarised): 53 s (240 k-points) and 4.8 min (525 k-points) on 16 vCPUs.", "r²SCAN single point (24 atoms, 240 k-points, spin-polarised): 2.2 min on 16 vCPUs (Intel Xeon).", "Together these used 2.1 vCPU-hours."]}}